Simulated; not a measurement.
{"formula": "MnNi4Cu", "space_group": "P2_1/m", "property": "orbital make-up of the electronic states", "method": {"name": "r²SCAN, with Löwdin's projections of the states", "program": "our DFT code", "known_error": "In our tests on 61 crystals, our DFT code and VASP agreed within 0.05 eV on a centre and 1 point on a share nine times in ten, but another choice of orbitals often changes a share by 10 to 60% of itself, and typically moves a centre by 0.1 eV, or by 0.3 for an early metal's d and 0.7 for a metal's p."}, "notes": ["Our DFT code projects the states on free atoms' orbitals, made orthogonal by Löwdin's method, and our own script averages over energy, so counts and shares are approximate.", "A shell's centre is the mean energy of the middle 80% of its filled states, over all its element's atoms, and its marks are the means around their 10% and 90% points. Its count includes its share of the bonds, so a formally empty shell has one too.", "Energies are from the Fermi level, and states are counted down to −12 eV. A shell may have gaps between its marks, so its centre is a mean and needn't be a level. Weight in a distant band can pull a mark far out, and the centre too.", "Densities of states are of both spins, and are converged to about 5%, except beside narrow peaks and in dips. Those at the Fermi level are averaged over about 0.1 eV, so beside a steep edge they take in its tail.", "The rest of the states lies in shells that aren't named, such as most elements' outer s, or in no orbital, as between the atoms. Most metals' empty p shells aren't projected on, so their neighbours' counts and shares take in part of that weight.", "The remaining notes are on the crystal's structure and ground state.", "r²SCAN can give a metal moments that are too large, or that the real one lacks, and can choose the wrong order."], "values": {"filled_shells": {"Mn 3d": {"electrons_per_atom": 5.7, "centre_eV": -2.7, "lower_mark_eV": -4.7, "upper_mark_eV": -0.8}, "Ni 3d": {"electrons_per_atom": 8.8, "centre_eV": -2.04, "lower_mark_eV": -4.0, "upper_mark_eV": -0.7}, "Cu 3d": {"electrons_per_atom": 9.7, "centre_eV": -3.2, "lower_mark_eV": -4.5, "upper_mark_eV": -1.5}}, "states_at_the_fermi_level_per_eV_per_atom": 0.7, "mean_states_per_eV_per_atom_in_ranges_from_the_fermi_level": {"−1.5 to 0 eV": 1.86, "−0.3 to 0 eV": 0.76, "0 to 0.3 eV": 0.71, "0 to 1.5 eV": 0.48}, "shares_at_the_fermi_level_percent": {"Ni 3d": 74, "Mn 3d": 6, "Cu 3d": 4, "the rest": 16}, "states_at_the_fermi_level_per_eV_per_atom_of_its_element": {"Mn 3d": 0.27, "Ni 3d": 0.77, "Cu 3d": 0.18}}, "structure": {"cell": {"a": 4.314, "b": 5.047, "c": 6.14, "beta": 91.19}, "sites": [["Mn", "2e", 0.1702, 0.25, 0.3342], ["Ni", "2a", 0, 0, 0], ["Ni", "2e", 0.4986, 0.25, 0.9959], ["Ni", "4f", 0.3323, 0.0037, 0.6738], ["Cu", "2e", 0.827, 0.25, 0.6651]], "relaxed_in": "r²SCAN", "starting_structure": "a calculated one from the Alexandria database"}, "ground_state": {"method": "r²SCAN", "program": "our DFT code", "energy_above_hull_meV_per_atom": 63, "magnetic_order": "ferromagnetic"}, "notes_on_the_results": {"notes": ["Within 1.5 eV of the Fermi level the density of states, per eV and atom and averaged over about 0.1 eV, is highest (2.76) at −1.05 eV. Within 1.5 eV of the Fermi level it is lowest (0.32) at +1.25 eV."]}, "run_times": {"this_property": ["Our DFT code, r²SCAN single point with density of states (12 atoms, 336 k-points, 2,145-point k-mesh for the density of states, spin-polarised): 3.1 min on 16 vCPUs (Intel Xeon)."]}}